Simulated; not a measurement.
{"formula": "Tl2MgF4", "space_group": "I4/mmm", "property": "spin–orbit splittings at the band edges", "method": {"name": "r²SCAN with spin–orbit coupling", "program": "dft", "known_error": "In our tests on 11 semiconductors with no atom heavier than tellurium, r²SCAN's split-off energies were typically 5% under the measured ones (in Carrier and Wei, arXiv:cond-mat/0403409), while its gaps are usually too narrow, and its spin splittings have had only one test against measurement (Sakano et al., arXiv:1205.3005)."}, "notes": ["The bands, and so the gap, were made self-consistent with spin–orbit coupling, with no atom moved.", "The crystal has an inversion, which with time reversal keeps every level twofold, so no band's spins are split.", "Coordinates of k are in the reciprocal axes of the conventional cell.", "The remaining notes are on the crystal's structure and ground state.", "Without spin–orbit coupling, the gap in r²SCAN of a halide of Tl or Pb is typically about 10% too narrow.", "With spin–orbit coupling a gap in r²SCAN is usually too narrow, so it needn't be nearer the real one than the gap without."], "values": {"r²SCAN_gap_without_the_coupling_eV": 4.04, "r²SCAN_gap_with_the_coupling_eV": 3.82, "valence_top_at": "near k = (0.44, 0, 1)", "conduction_bottom_at": "near k = (0.44, 0, 1)", "valence_spin_splitting_meV": 0, "valence_spin_splitting_coefficient_α_eV_Å": 0, "conduction_spin_splitting_meV": 0, "conduction_spin_splitting_coefficient_α_eV_Å": 0}, "structure": {"cell": {"a": 4.001, "c": 14.271}, "sites": [["Tl", "4e", 0, 0, 0.3493], ["Mg", "2a", 0, 0, 0], ["F", "4c", 0, 0.5, 0], ["F", "4e", 0, 0, 0.1385]], "relaxed_in": "r²SCAN", "starting_structure": "a calculated one, made by putting other elements into a structure from the Materials Project or the Crystallography Open Database and relaxing it with the learned potential PET-OMat"}, "ground_state": {"method": "r²SCAN", "program": "dft", "energy_above_hull_meV_per_atom": 0, "magnetic_order": "none"}, "notes_on_the_results": {"notes": ["Without the coupling, neither edge is a threefold level that lies clear of the other bands, so no split-off energy is given."]}, "run_times": {"this_property": ["r²SCAN+SOC single point with band energies (7 atoms, 72 k-points, with a search for the band edges over many further k-points): 6 s on 16 vCPUs (Intel Xeon)."]}}